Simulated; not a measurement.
{"material": "amorphous Ba₂La₂O₅ on GaN", "family": "amorphous insulators on GaN and silicon carbide", "design": {"channel": "GaN", "host": "Ba", "guest": "La", "share": 0.5, "nitrogen": 0}, "what": "one cell of amorphous Ba₂La₂O₅", "formula": "Ba20La20O50", "method": "Quenched from the melt with the learned potential PET-MAD, which also gave the vibrations, and relaxed with its cell in r²SCAN (our DFT code). The gap with vibrations is from one snapshot, so its difference from the gap at rest is noisy. A gap is at Γ. It passes over one filled level for every 20 anions, and up to as many empty ones that are spread over fewer than ten atoms. The optical permittivity is from r²SCAN in VASP.", "check_against_measurements": {"summary": "Barriers for holes were compared with 18 photoemission values from three groups, mostly of simple oxides on GaN. A change of insulator within one group's values was 0.63 eV off, against 1.03 eV for predicting no change, but among the metal oxides alone it was hardly better than predicting no change. Barriers for electrons failed the same check (1.6 eV off, no better than no change), and oxynitrides, the interface's own dipole and the other properties are unchecked.", "properties": {"barrier for holes": {"bar": "missed, with an error in a change of 0.63 eV, where 0.5 was allowed and predicting no change gives 1.03", "least_change_taken_as_resolved": "0.65 eV"}}, "failed": {"barrier for electrons": "an error in a change of 1.63 eV, against a bar of 0.50 and 1.60 for predicting no change"}}, "known_limit": "Against 12 measured cases on GaN and SiC, ten of this method's conduction edges were within about 0.8 eV, as often high as low. MgO's was about 3 eV too low, and that of an oxide of Al and Ti 1.5 eV too high. So a change in the barrier for electrons between insulators was no better than predicting none.", "caveats": ["By our own rule, a cell is partly crystallised if its cations' strongest Bragg peak is over half a perfect crystal's. Glassy ones have 0.15 to 0.4 of it, and some lie between.", "The hybrid's gaps of these glasses can miss those of real films by about 2 eV either way. Silica's is 9.9 eV against a measured 8.9 (Afanas'ev and Stesmans, 2000), and MgO's barriers on GaN are 2.3 eV for holes and 0.1 for electrons, against a measured 1.2 and 2.8 (Supardan and colleagues, 2019)."], "quench_ps": 13.8, "partly_crystallised": false, "density_g_cm3": 5.387, "optical_permittivity_zz": 3.761, "gap_ev": {"r2scan": 2.893, "hse06": 3.812, "dielectric_dependent_pbe0": 4.672, "dielectric_dependent_pbe0_with_vibrations": 4.329}, "cations": {"Ba": {"anions_around": 5.05, "median_bond_angstrom": 2.674}, "La": {"anions_around": 5.5, "median_bond_angstrom": 2.414}}, "largest_force_left_ev_angstrom": 0.036, "structure_from_learned_potential": {"lattice_angstrom": [[12.618, 0.0, 0.0], [0.0, 12.618, 0.0], [0.0, 0.0, 12.618]], "sites_fractional": [["La", 0.4408, 0.9077, 0.1127], ["Ba", 0.2373, 0.2847, 0.5439], ["La", 0.9543, 0.8671, 0.7504], ["O", 0.0755, 0.3579, 0.4663], ["La", 0.136, 0.7976, 0.205], ["La", 0.436, 0.1639, 0.0204], ["O", 0.4269, 0.0808, 0.1853], ["O", 0.6939, 0.4629, 0.8793], ["Ba", 0.783, 0.3704, 0.1128], ["La", 0.7675, 0.9857, 0.5631], ["Ba", 0.4718, 0.0012, 0.5312], ["Ba", 0.6687, 0.407, 0.6933], ["O", 0.4566, 0.4162, 0.7111], ["O", 0.8385, 0.2129, 0.2504], ["La", 0.2057, 0.5136, 0.3632], ["Ba", 0.8709, 0.9016, 0.0199], ["O", 0.5692, 0.7023, 0.7868], ["Ba", 0.9499, 0.5839, 0.2246], ["O", 0.8816, 0.534, 0.0379], ["O", 0.0865, 0.6805, 0.0642], ["O", 0.652, 0.1108, 0.5026], ["O", 0.2547, 0.8953, 0.1067], ["Ba", 0.9295, 0.4836, 0.516], ["La", 0.549, 0.4007, 0.9621], ["O", 0.2869, 0.1206, 0.912], ["La", 0.4576, 0.6301, 0.1357], ["Ba", 0.7112, 0.6396, 0.9499], ["O", 0.542, 0.2346, 0.8749], ["O", 0.0575, 0.6189, 0.4089], ["La", 0.7549, 0.2411, 0.429], ["O", 0.3362, 0.3612, 0.3617], ["Ba", 0.6865, 0.1003, 0.1515], ["Ba", 0.6882, 0.087, 0.8396], ["O", 0.0644, 0.8499, 0.6093], ["Ba", 0.2257, 0.4574, 0.0743], ["O", 0.0902, 0.4262, 0.2259], ["O", 0.8503, 0.4307, 0.3338], ["Ba", 0.1644, 0.9907, 0.4804], ["O", 0.1733, 0.6301, 0.8469], ["O", 0.6572, 0.5557, 0.5495], ["O", 0.8246, 0.8966, 0.4136], ["O", 0.5331, 0.9957, 0.9727], ["La", 0.0059, 0.2892, 0.3071], ["La", 0.952, 0.7706, 0.4658], ["O", 0.3179, 0.1312, 0.4492], ["O", 0.1224, 0.1523, 0.2532], ["O", 0.3072, 0.5778, 0.5043], ["O", 0.0628, 0.8649, 0.3554], ["O", 0.405, 0.5152, 0.9905], ["La", 0.6618, 0.7369, 0.6284], ["O", 0.8085, 0.6729, 0.3497], ["La", 0.6884, 0.5312, 0.3707], ["Ba", 0.2206, 0.7255, 0.6259], ["O", 0.8952, 0.1195, 0.478], ["O", 0.5186, 0.7876, 0.2235], ["O", 0.3151, 0.8258, 0.7868], ["O", 0.5906, 0.815, 0.4751], ["O", 0.4157, 0.7634, 0.9929], ["O", 0.5123, 0.5557, 0.3165], ["Ba", 0.9299, 0.0152, 0.2904], ["La", 0.6937, 0.8156, 0.3127], ["O", 0.8206, 0.3304, 0.5829], ["O", 0.5862, 0.2818, 0.1034], ["La", 0.0008, 0.6028, 0.924], ["Ba", 0.9644, 0.1901, 0.6446], ["Ba", 0.3946, 0.2264, 0.7542], ["Ba", 0.4157, 0.7336, 0.403], ["O", 0.6316, 0.9157, 0.6965], ["Ba", 0.4615, 0.4554, 0.5109], ["O", 0.76, 0.9151, 0.1825], ["O", 0.4159, 0.0282, 0.7244], ["O", 0.2852, 0.6082, 0.2163], ["La", 0.2357, 0.0079, 0.7676], ["O", 0.8895, 0.7336, 0.8771], ["O", 0.6109, 0.3546, 0.3709], ["La", 0.2258, 0.7796, 0.9425], ["O", 0.3506, 0.3006, 0.1242], ["O", 0.8391, 0.7876, 0.6215], ["La", 0.4929, 0.3804, 0.2373], ["O", 0.6089, 0.5105, 0.1127], ["Ba", 0.396, 0.5919, 0.8067], ["O", 0.1066, 0.9176, 0.8741], ["Ba", 0.1369, 0.0588, 0.0526], ["O", 0.1662, 0.1343, 0.6553], ["O", 0.7969, 0.0846, 0.9959], ["La", 0.3022, 0.1872, 0.2808], ["O", 0.8679, 0.0259, 0.7197], ["O", 0.3108, 0.8647, 0.5131], ["La", 0.4928, 0.8792, 0.8197], ["O", 0.0264, 0.9173, 0.1336]]}, "structure_after_r2scan": {"lattice_angstrom": [[11.964, 0.112, 0.357], [0.112, 12.645, -0.569], [0.357, -0.569, 12.924]], "sites_fractional": [["La", 0.4586, 0.8925, 0.0938], ["Ba", 0.2488, 0.2993, 0.5571], ["La", 0.9125, 0.8653, 0.7357], ["O", 0.0651, 0.3496, 0.4994], ["La", 0.1475, 0.7771, 0.1862], ["La", 0.4472, 0.1667, 0.0142], ["O", 0.4315, 0.0744, 0.1692], ["O", 0.7254, 0.5055, 0.8733], ["Ba", 0.8431, 0.2931, 0.0972], ["La", 0.7722, 0.0142, 0.5584], ["Ba", 0.4579, 0.0173, 0.5272], ["Ba", 0.6479, 0.4422, 0.7], ["O", 0.4258, 0.4178, 0.6975], ["O", 0.8452, 0.1985, 0.2685], ["La", 0.2165, 0.5197, 0.3561], ["Ba", 0.8638, 0.9158, 0.0208], ["O", 0.5483, 0.687, 0.7384], ["Ba", 0.9553, 0.551, 0.2143], ["O", 0.9832, 0.4353, 0.0197], ["O", 0.0526, 0.6665, 0.0647], ["O", 0.645, 0.1206, 0.4968], ["O", 0.2701, 0.8652, 0.0763], ["Ba", 0.91, 0.5055, 0.5328], ["La", 0.6034, 0.4133, 0.9797], ["O", 0.2855, 0.129, 0.913], ["La", 0.4633, 0.6255, 0.1445], ["Ba", 0.6894, 0.7, 0.8859], ["O", 0.5611, 0.2578, 0.8735], ["O", 0.0454, 0.6047, 0.392], ["La", 0.7471, 0.2588, 0.4377], ["O", 0.3308, 0.3588, 0.3716], ["Ba", 0.6622, 0.1112, 0.1937], ["Ba", 0.7058, 0.0955, 0.8564], ["O", 0.0358, 0.8592, 0.5959], ["Ba", 0.2099, 0.429, 0.0681], ["O", 0.1048, 0.4051, 0.241], ["O", 0.8523, 0.4217, 0.3526], ["Ba", 0.1416, 0.0041, 0.4925], ["O", 0.1555, 0.6259, 0.8436], ["O", 0.6636, 0.5525, 0.5228], ["O", 0.8227, 0.8948, 0.4201], ["O", 0.5413, 0.9881, 0.9562], ["La", 0.0119, 0.2873, 0.337], ["La", 0.957, 0.7646, 0.4502], ["O", 0.3105, 0.1285, 0.4464], ["O", 0.122, 0.1362, 0.2613], ["O", 0.2903, 0.6055, 0.5066], ["O", 0.0854, 0.8565, 0.3434], ["O", 0.426, 0.4898, 0.0034], ["La", 0.6643, 0.7317, 0.5973], ["O", 0.7988, 0.6735, 0.3263], ["La", 0.6866, 0.5245, 0.3393], ["Ba", 0.2019, 0.7377, 0.646], ["O", 0.9014, 0.1269, 0.483], ["O", 0.4997, 0.7956, 0.235], ["O", 0.3052, 0.8343, 0.8154], ["O", 0.5745, 0.8306, 0.4764], ["O", 0.507, 0.7291, 0.9989], ["O", 0.4797, 0.5603, 0.3232], ["Ba", 0.9367, 0.0077, 0.2886], ["La", 0.6842, 0.8201, 0.3129], ["O", 0.8009, 0.3423, 0.5954], ["O", 0.5954, 0.272, 0.0977], ["La", 0.9841, 0.5763, 0.9219], ["Ba", 0.9609, 0.2217, 0.6524], ["Ba", 0.3986, 0.2393, 0.7664], ["Ba", 0.3865, 0.7567, 0.4096], ["O", 0.6953, 0.8809, 0.7324], ["Ba", 0.4557, 0.4797, 0.511], ["O", 0.7461, 0.9277, 0.1916], ["O", 0.4381, 0.0308, 0.7259], ["O", 0.2671, 0.6156, 0.208], ["La", 0.2303, 0.0168, 0.7649], ["O", 0.9076, 0.7474, 0.8807], ["O", 0.6016, 0.3449, 0.3559], ["La", 0.1485, 0.7989, 0.9289], ["O", 0.3418, 0.2846, 0.1323], ["O", 0.8555, 0.715, 0.61], ["La", 0.4843, 0.379, 0.2319], ["O", 0.6251, 0.5026, 0.1481], ["Ba", 0.383, 0.5939, 0.8365], ["O", 0.0737, 0.931, 0.8464], ["Ba", 0.1604, 0.0582, 0.068], ["O", 0.1776, 0.151, 0.6683], ["O", 0.8099, 0.1139, 0.02], ["La", 0.3045, 0.1825, 0.286], ["O", 0.8621, 0.0544, 0.7118], ["O", 0.2915, 0.8909, 0.5629], ["La", 0.4947, 0.8856, 0.8023], ["O", 0.0376, 0.9088, 0.1068]]}, "run_times": ["r²SCAN and HSE06 on the channel's crystal in our DFT code (4 atoms): 11 s on 16 vCPUs (Intel Xeon).", "melt, quench and vibrations of the glass with PET-MAD, 6 runs (90 atoms): 2,168 to 2,321 s each on 4 vCPUs (AMD EPYC).", "r²SCAN relaxation of the glass in our DFT code, 6 runs (90 atoms): 273 to 904 s each on 16 vCPUs (AMD EPYC, Intel Xeon).", "levels of the glass in our DFT code, once with HSE06 and twice with dielectric-dependent PBE0, 6 runs (90 atoms): 292 to 607 s each on 16 vCPUs (AMD EPYC, Intel Xeon).", "melt and quench of the insulator on the channel with PET-MAD, 10 runs (267 atoms): 807 to 1,455 s each on 16 vCPUs (AMD EPYC).", "r²SCAN relaxation of the stack in our DFT code, 10 runs (357 atoms): 957 to 1,558 s each on 16 vCPUs (Intel Xeon)."]}